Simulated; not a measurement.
{"formula": "Tl2CrF5", "space_group": "P4/mmm", "property": "Bader charges", "method": {"name": "r²SCAN+U (U = 1 eV on Cr), with Bader's analysis of the density", "program": "our DFT code", "known_error": "In our tests on over 100 crystals, our DFT code's and VASP's mean charges of an element differed by 0.01 e in the median, and by about 0.3 e at most, in perchlorates, where our DFT code's match a calculation with all the electrons."}, "notes": ["A Bader charge is not an oxidation state: in a salt it's usually smaller, and in an alloy it also counts how the atoms share the space.", "Our own script averages the atoms' charges, and gives any maximum of the density on a bond between two like atoms of a non-metal or metalloid to those atoms.", "The values leave out spin–orbit coupling.", "The remaining notes are on the crystal's structure and ground state.", "In our tests on five chlorides and bromides, the gap in r²SCAN with a U was up to 1.5 eV too narrow. We have tested no fluoride, whose gap may be several eV too narrow.", "With spin–orbit coupling a gap in r²SCAN+U is usually too narrow, so it needn't be nearer the real one than the gap without.", "r²SCAN+U can choose the wrong magnetic order, or give one to a crystal that really has none."], "structure": {"cell": {"a": 6.234, "c": 3.867}, "sites": [["Tl", "2e", 0, 0.5, 0.5], ["Cr", "1a", 0, 0, 0], ["F", "1b", 0, 0, 0.5], ["F", "4j", 0.2155, 0.2155, 0]], "relaxed_in": "r²SCAN+U (U = 1 eV on Cr)", "starting_structure": "a calculated one from the Alexandria database"}, "values": {"mean_charges_e": {"Tl": 0.89, "Cr": 2.05, "F": -0.77}, "mean_basin_volumes_Å3": {"Tl": 29.1, "Cr": 7.3, "F": 14.5}}, "ground_state": {"method": "r²SCAN+U", "program": "our DFT code", "energy_above_hull_meV_per_atom": 14, "magnetic_order": "antiferromagnetic"}, "notes_on_the_results": {"notes": ["The basins leave out 8% of the cell, where the density is under 0.001 electrons per bohr³."]}, "run_times": {"this_property": ["Our DFT code, r²SCAN+U single point with Bader charges (16 atoms, 5×5×5 k-mesh, spin-polarised): 45 s on 4 vCPUs (Intel Xeon)."]}}